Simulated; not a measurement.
{"formula": "Ga2CrMoO6", "space_group": "C2/c", "property": "dielectric response", "method": {"name": "r²SCAN+U (U = 1 eV on Cr and 2.7 eV on Mo) finite displacements for the vibrations and the Born charges, by forces and Berry phases, and HSE06 perturbation theory for the electronic permittivity, at 0 K, in its magnetic order and averaged over that order's domains", "program": "dft", "known_error": "In our tests of this method on magnetic insulators in which HSE06 gave a value, most of them with a U, the electronic permittivity was typically 5% from the measured one (12 crystals, whose mean errors reached 10%), and the static one typically 7% (15, many measured at room temperature, whose mean errors reached 21%), but no tested crystal had a moment on a 4d or 5d metal."}, "notes": ["Perturbation theory here doesn't take r²SCAN with spin, so the electronic permittivity is HSE06's, on the same structure.", "The indices and the reflectance, at normal incidence, hold well below the gap and above the vibrations, and the polarisability is by Clausius and Mossotti's relation. A single permittivity is a mean over directions, and the single index and the reflectance follow from the mean electronic permittivity. The principal indices are listed lowest first, and the birefringence is their spread.", "Tensors have x along a and y in the plane of a and b, and a Born tensor is that of the atom at its site's listed position, with a row for each direction of the field. An element's sites are numbered in the structure's order.", "The listed frequencies are harmonic, at Γ and transverse, with each degenerate set given once. Stability away from Γ wasn't calculated.", "The remaining notes are on the crystal's structure and ground state.", "The gap in r²SCAN+U may be too narrow, but a U on Mo or W can also open a gap in a crystal that is really a metal.", "r²SCAN+U can choose the wrong magnetic order, or give one to a crystal that really has none."], "values": {"static_permittivity": 9.08, "electronic_permittivity": 4.2, "ionic_permittivity": 4.88, "refractive_index": 2.05, "principal_refractive_indices": [1.971, 2.069, 2.107], "birefringence": 0.135, "reflectance_below_the_gap": 0.118, "electronic_polarisability_Å3_per_formula_unit": 13.9, "static_permittivity_tensor": [[9.49, 0, 0.48], [0, 8.73, 0], [0.48, 0, 9.02]], "electronic_permittivity_tensor": [[3.9, 0, -0.09], [0, 4.28, 0], [-0.09, 0, 4.42]], "born_charges_e": [{"site": "Ga", "mean": 3.04, "tensor": [[3.28, -0.22, 0.23], [-0.09, 2.93, -0.02], [0.17, -0.07, 2.9]]}, {"site": "Cr", "mean": 3.13, "tensor": [[2.35, 0, -0.31], [0, 3.58, 0], [-0.41, 0, 3.47]]}, {"site": "Mo", "mean": 3.21, "tensor": [[2.71, 0, -0.35], [0, 3.25, 0], [-0.16, 0, 3.66]]}, {"site": "O1", "mean": -2.12, "tensor": [[-2.3, 0.02, -0.1], [-0.02, -2.04, -0.08], [-0.04, 0.03, -2.0]]}, {"site": "O2", "mean": -2.03, "tensor": [[-1.61, 0.64, -0.22], [0.68, -2.07, -0.01], [-0.26, -0.07, -2.41]]}, {"site": "O3", "mean": -2.06, "tensor": [[-1.9, 0.51, 0.42], [0.62, -2.24, 0.11], [0.42, 0.12, -2.05]]}], "infrared_active_frequencies_cm-1": [163, 171, 177, 209, 218, 219, 236, 256, 285, 306, 315, 359, 393, 421, 440, 461, 478, 479, 540, 555, 591, 634, 657, 668, 702, 705, 730], "permittivity_that_each_adds": [0.16, 0.03, 0.0, 0.82, 0.09, 0.03, 0.08, 0.28, 0.0, 0.03, 0.0, 0.03, 0.0, 0.02, 0.19, 0.94, 0.82, 0.01, 0.04, 0.63, 0.12, 0.27, 0.01, 0.08, 0.15, 0.04, 0.0], "other_optical_frequencies_cm-1": [100, 121, 146, 162, 178, 181, 184, 240, 266, 271, 282, 303, 335, 345, 384, 389, 427, 433, 455, 471, 495, 539, 588, 595, 618, 652, 670, 672, 732, 736], "highest_polar_longitudinal_frequency_cm-1": 779}, "structure": {"cell": {"a": 9.673, "b": 8.916, "c": 5.314, "beta": 100.68}, "sites": [["Ga", "8f", 0.1916, 0.0929, 0.3077], ["Cr", "4e", 0, 0.4093, 0.25], ["Mo", "4e", 0, 0.7653, 0.25], ["O", "8f", 0.1107, 0.4183, 0.6134], ["O", "8f", 0.1153, 0.2564, 0.1286], ["O", "8f", 0.1338, 0.0755, 0.6168]], "relaxed_in": "r²SCAN+U (U = 1 eV on Cr and 2.7 eV on Mo)", "starting_structure": "a calculated one from the Alexandria database"}, "ground_state": {"method": "r²SCAN+U", "program": "dft", "energy_above_hull_meV_per_atom": 7, "magnetic_order": "antiferromagnetic"}, "notes_on_the_results": {"notes": ["Of the 4.88 that the ions add to the mean permittivity, 0.94 comes from the vibration at 461 cm⁻¹ (kinetic energy 73% O and 22% Cr), 0.82 from that at 209 cm⁻¹ (52% O, 29% Ga and 18% Mo) and 0.82 from that at 478 cm⁻¹ (79% O and 15% Cr). The lowest vibration that adds 0.1 or more is at 163 cm⁻¹ (55% Ga, 22% O and 16% Cr), and adds 0.16. The polar vibrations' mean frequency, weighted by what each adds and taken over inverse squares, is 320 cm⁻¹.", "The lowest optical vibration's kinetic energy is 51% Ga, 31% Mo and 15% O, and the highest one's 95% O.", "The structure's symmetry forbids piezoelectricity.", "For comparison, the crystal was relaxed again and calculated wholly in PBEsol, with a U of 2.8 eV on Cr and 4.38 eV on Mo. Its volume there is 0.3% smaller. Its gap on the k-mesh is then 2.16 eV. That gives a mean electronic permittivity of 4.71 and a static one of 9.68, with the lowest vibration at 96 cm⁻¹. That relaxation, and any run in PBEsol with phonons or Berry phases, count in this record's times, but not in its values."]}, "run_times": {"this_property": ["r²SCAN+U finite-difference Γ-point phonons with their ground state (40 atoms, 36 k-points, spin-polarised): 65 min on 16 vCPUs (AMD EPYC).", "r²SCAN+U single point with Berry-phase polarisation, 61 runs (40 atoms, 90 k-points, spin-polarised): 75 s to 2.9 min each on 16 vCPUs, summing to 1.9 h.", "HSE06 single point (40 atoms, 12 k-points, spin-polarised): 93 s on 16 vCPUs (AMD EPYC).", "HSE06 DFPT permittivity and Born charges with their ground state (40 atoms, 12 k-points, further k-points of its own for the field's response, spin-polarised): 12 min on 32 vCPUs (AMD EPYC).", "PBEsol+U single point, 2 runs (40 atoms, spin-polarised): 19 s (24 k-points) and 44 s (96 k-points) on 16 vCPUs (AMD EPYC).", "PBEsol+U relaxation (40 atoms, 24 k-points, spin-polarised, 5 steps): 24 s on 16 vCPUs (AMD EPYC).", "PBEsol+U single point with band energies, 2 runs (40 atoms, 96 k-points, spin-polarised): 54 s (bands at 42 k-points) and 85 s (bands at 69 k-points) on 16 vCPUs (AMD EPYC).", "PBEsol+U DFPT Γ-point phonons, permittivity and Born charges with their ground state (40 atoms, 36 k-points, further k-points of its own for the field's response, spin-polarised): 6.6 min on 16 vCPUs (AMD EPYC).", "Together these used 57 vCPU-hours."]}}